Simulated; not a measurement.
{"formula": "IrN2", "space_group": "P2_1/c", "property": "lattice thermal conductivity", "of": {"temperature_K": 600}, "method": {"name": "the phonons' Boltzmann equation with three-phonon, four-phonon and isotope scattering, and wave-like tunnelling between branches, on forces from r²SCAN", "program": "The DFT code, phono3py 4.13 and FourPhonon 1.3, with our own scripts for the force constants", "known_error": "In our test of r²SCAN near 300 K on 44 crystals that are bonded in three dimensions, it lay typically 13% above single crystals' measured values and 50% above polycrystals', and one in ten was off by a factor of 2."}, "notes": ["The conductivity is a mean over directions, for the perfect lattice as it is at 0 K, whether or not that survives to this temperature.", "The force constants were fitted to the forces in 118 randomly displaced supercells, with Born charges found by perturbation theory with r²SCAN.", "The strongest bonds set the cubic forces' share, which says little of a loosely held atom.", "The carriers' medians are weighted by the heat that each mode carries, and that of the free path needn't be the product of the other two. These medians follow whichever modes still carry the heat, so more scattering can raise them.", "Branches are counted from the lowest at each wavevector.", "The phonons' mesh has 729 wavevectors, and a listed mode's share of the heat is that of all its equivalent wavevectors together. The modes nearest Γ also stand for the longer waves that the mesh misses, so their shares, and those of the lowest frequencies, depend on the mesh.", "The grains' walls are taken to scatter every phonon.", "Wavevectors q are in the reciprocal axes of the conventional cell.", "The values leave out spin–orbit coupling."], "caution": "The crystal's structure or ground state is in some doubt; see the notes after the results.", "values": {"conductivity_W_per_m_K": 50, "conductivity_by_axis_W_per_m_K": {"a": 45, "b": 57, "c": 49}, "principal_conductivities_W_per_m_K": [44, 49, 57], "isotopically_pure_conductivity_W_per_m_K": 51, "conductivity_in_100_nm_grains_W_per_m_K": 24, "lattice_thermal_diffusivity_mm2_per_s": 13, "isochoric_heat_capacity_MJ_per_m3_K": 3.88, "heat_carriers": {"median_free_path_nm": 110, "median_speed_km_per_s": 3.6, "median_lifetime_ps": 26, "percent_of_heat_capacity_that_carries_half_the_heat": 1.8}, "frequency_below_which_heat_is_carried_cm-1": {"50%": 122, "90%": 227}, "percent_of_heat_by_frequency_cm-1": {"0 to 100": 38, "100 to 200": 48, "200 to 300": 9, "300 to 400": 0, "400 to 500": 0, "500 to 600": 4, "over 600": 1}, "percent_of_heat_by_branch": {"1": 30, "2": 20, "3": 23, "4": 8, "5": 2, "6": 2, "7 to 36": 13}, "modes_that_carry_the_most_heat": [{"branch": 1, "at": "q = (0, 1/9, 0)", "equivalent_wavevectors": 2, "frequency_cm-1": 25, "speed_km_per_s": 3.3, "lifetime_ps": 550, "percent_of_heat": 2.3}, {"branch": 3, "at": "q = (1/9, 1/9, −1/9)", "equivalent_wavevectors": 4, "frequency_cm-1": 85, "speed_km_per_s": 6.7, "lifetime_ps": 53, "percent_of_heat": 1.6}, {"branch": 2, "at": "q = (1/9, 0, 0)", "equivalent_wavevectors": 2, "frequency_cm-1": 31, "speed_km_per_s": 3.9, "lifetime_ps": 240, "percent_of_heat": 1.4}, {"branch": 1, "at": "q = (1/9, 1/9, 0)", "equivalent_wavevectors": 4, "frequency_cm-1": 41, "speed_km_per_s": 3.8, "lifetime_ps": 140, "percent_of_heat": 1.4}, {"branch": 3, "at": "q = (0, 1/9, 1/9)", "equivalent_wavevectors": 4, "frequency_cm-1": 75, "speed_km_per_s": 6.7, "lifetime_ps": 40, "percent_of_heat": 1.2}, {"branch": 3, "at": "q = (1/9, 0, −1/9)", "equivalent_wavevectors": 2, "frequency_cm-1": 69, "speed_km_per_s": 7.0, "lifetime_ps": 59, "percent_of_heat": 1.1}, {"branch": 2, "at": "q = (0, 0, 1/9)", "equivalent_wavevectors": 2, "frequency_cm-1": 30, "speed_km_per_s": 3.9, "lifetime_ps": 190, "percent_of_heat": 1.1}, {"branch": 1, "at": "q = (0, 0, 1/9)", "equivalent_wavevectors": 2, "frequency_cm-1": 28, "speed_km_per_s": 3.6, "lifetime_ps": 220, "percent_of_heat": 1.1}], "heat_capacity_weighted_anharmonic_linewidth_percent_of_frequency": 0.69, "cubic_forces_at_classical_thermal_displacements_percent_of_harmonic": 12, "four_phonon_percent_of_heat_carrying_phonons_scattering": 4, "tunnelling_percent_of_conductivity": 0}, "structure": {"cell": {"a": 4.837, "b": 4.899, "c": 4.877, "beta": 108.02}, "sites": [["Ir", "4e", 0.2327, 0.0004, 0.2203], ["N", "4e", 0.185, 0.0977, 0.7999], ["N", "4e", 0.3249, 0.5869, 0.1585]], "relaxed_in": "r²SCAN", "starting_structure": "a calculated one from the Open Quantum Materials Database"}, "ground_state": {"method": "r²SCAN", "program": "dft", "energy_above_hull_meV_per_atom": 323, "magnetic_order": "none"}, "notes_on_the_results": {"notes": ["The direction of the lowest principal value lies 8° from the normal to b and c.", "The conductivity would be 5% higher without four-phonon scattering, and 4% lower in the relaxation-time approximation.", "Our own correction for the longest sound waves, which phono3py's mesh samples poorly, gives 9% of the conductivity.", "A separate calculation of its harmonic spectrum, by frozen waves, found no imaginary mode at its own wavevectors.", "The remaining notes are on the crystal's structure and ground state.", "Learned potentials relaxed some other structures of this formula and put them higher, and DFT didn't calculate them, so one may still be lower.", "At its size, the gap in r²SCAN is typically 20 to 40% too narrow, by our tests, and can be under half the real one."]}, "run_times": {"this_property": ["Drawing of randomly displaced supercells: 1 s on 4 vCPUs (AMD EPYC).", "r²SCAN single point, 98 runs: from 6 s (36 atoms, 3×3×3 k-mesh) to 40 s (60 atoms, 12 k-points) on 16 vCPUs, summing to 26 min.", "r²SCAN single point, 24 runs: from 13 s (36 atoms, 18 k-points) to 56 s (48 atoms, 12 k-points) on 4 vCPUs, summing to 13 min.", "r²SCAN DFPT permittivity and Born charges with their ground state (12 atoms, 192 k-points, 960-point k-mesh for the field's response in a reduced basis): 4.7 min on 16 vCPUs (AMD EPYC).", "phono3py and FourPhonon, phonon Boltzmann transport with three-phonon scattering and randomly sampled four-phonon processes, after a fit of force constants to given forces (12 atoms, 729 three-phonon q-points): 6.1 min on 16 vCPUs (Intel Xeon).", "Together these used 11 vCPU-hours."]}}